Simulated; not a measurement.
{"material": "amorphous ZrO₂", "defect": "Sr in place of Zr", "method": "These results are calculated by density functional theory, in the hybrid HSE06 unless a key names another functional. The film is modelled by 6 periodic cells, with no surface, which were chosen from 12 for a low energy and a wide gap. First the learned potential PET-MAD-S 1.6 quenched them from the melt at about 70 K/ps, with springs to keep hot anions from pairing. r²SCAN then aged each by keeping whichever of over 100 local disturbances lowered it, and r²SCAN+rVV10 relaxed it to zero stress. Plain r²SCAN then relaxed its atoms once more. Each site is a random Zr atom of a cell. The film only relaxes about the defect, and isn't melted or annealed with it, so an impurity that was there during growth may be bonded otherwise. Our plane-wave PAW DFT code relaxed each charge at fixed volume and spin, first in r²SCAN (500 eV) from distorted starts and from the neighbouring charges' structures, and then in HSE06 (450 eV) from the best of those, at Γ. Spin–orbit coupling and zero-point motion are left out. Charged cells have Kumagai and Oba's correction, and vertical levels that of Gake et al., both in our own code, with the film's dielectric constants from perturbation theory in r²SCAN, at Γ in one to three of its cells.", "known_error": "In our tests, mostly on vacancies, H and main-group guests in oxides and nitrides, a site's thermodynamic level in HSE06 moved by 0.05 eV in VASP at the same structures (root mean square), by 0.2 in a cell four times as large, and by 0.2 with 60% more starts, which moved a mean of six sites by 0.1. Most hardly moved, and a few by 1 eV or more. Those starts moved HSE06's vertical levels by 0.4 eV, and formation energies in both HSE06 and r²SCAN by 0.2, apart from two sites in Si₃N₄. Where we compared them, HSE06's gaps of such cells lay from about 1.5 eV under measured ones (SiO₂ and AlN) to about 1 over (Nb₂O₅), so whether a level near an edge is in a real film's gap isn't settled.", "check_against_measurements": "In HSE06, eleven vertical levels in amorphous oxides were 0.9 eV from measured absorption, photoemission and detrapping energies (root mean square), which misses our bar of 0.6, though an absorption also has the attraction that these leave out. The error in a change was 1.2 eV, against 2.1 for predicting none. HSE06's thermodynamic levels in two silicate glasses failed against redox potentials in melts: under 80% of pairs were in order, and changes were worse than predicting none. A melt compensates each charge and these cells don't, and the errors follow the defect's charge, by about 1 eV for each unit.", "definitions": "A level is the Fermi level at which two relaxed charges are equal in energy, whatever barrier lies between them. A vertical level keeps the atoms of its first charge, and has no attraction between electron and hole. Each method's edges are its own highest filled and lowest empty levels of the same cell with nothing added. They can be tail states, and they and the film's own traps can lie on the miscoordinated atoms that a fast quench leaves. U is the level at which a charge gains an electron less that at which it loses one. It is given only at sites where every carrier is on or beside the defect, and the spin on the Sr changes in both steps with no bond between anions made or broken, so its mean needn't be the difference of the mean levels. A carrier counts as spread if under about half of it lies in a sphere of 15 atoms' volume. So small a cell can't hold a shallow, hydrogen-like state. A state with no unpaired electron is spin-restricted. Each method has its own state of each charge, which is the lowest that it found, except that one with a spread carrier has to be 0.7 eV lower to count, and one with a carrier trapped elsewhere 0.5 eV. Charges that weren't tried can be lower, as the film itself can trap further carriers. A bond is any contact within 0.45 Å of the covalent radii's sum that no third atom bridges at over 80°. Formation energies have the Fermi level at the method's own valence edge, and exchange atoms with fcc Sr and ω-Zr. They leave out what the glass itself gained, where undoing the defect shows a gain. If the Sr held all the change, its formal valence would be the charge plus 4.", "charges_tried": ["0", "−1", "−2"], "sites": 6, "levels": [{"charges": "0/−1", "above_valence_edge_in_hse06_ev": {"mean": 2.09, "standard_deviation": 0.15, "sites": 6}, "below_conduction_edge_in_hse06_ev": {"mean": 3.12, "standard_deviation": 0.09, "sites": 6}, "above_valence_edge_by_site_in_hse06_ev": [2.21, 2.07, 2.02, 1.83, 2.19, 2.23], "above_valence_edge_where_all_carriers_are_on_or_beside_the_defect_in_hse06_ev": {"mean": 2.16, "standard_deviation": 0.08, "sites": 3}, "above_valence_edge_in_r2scan_ev": {"mean": 1.18, "standard_deviation": 0.24, "sites": 6}, "notes_on_hse06": ["At 3 of the 6 sites the spin changes on the atoms beside the Sr, and hardly on the Sr itself.", "At 2 of the 6 sites a carrier lies mainly on the film's atoms beyond the defect's first neighbours at charge −1, in a trap that the film has anyway or that the defect made.", "At 1 of the 6 sites a carrier lies mainly on the film's atoms beyond the defect's first neighbours at charge 0 and −1, in a trap that the film has anyway or that the defect made."]}, {"charges": "−1/−2", "above_valence_edge_in_hse06_ev": {"mean": 1.3, "standard_deviation": 0.16, "sites": 6}, "below_conduction_edge_in_hse06_ev": {"mean": 3.91, "standard_deviation": 0.15, "sites": 6}, "above_valence_edge_by_site_in_hse06_ev": [1.58, 1.38, 1.31, 1.16, 1.19, 1.18], "above_valence_edge_where_all_carriers_are_on_or_beside_the_defect_in_hse06_ev": {"mean": 1.25, "standard_deviation": 0.11, "sites": 3}, "above_valence_edge_in_r2scan_ev": {"mean": 0.53, "standard_deviation": 0.28, "sites": 6}, "notes_on_hse06": ["At 3 of the 6 sites a carrier lies mainly on the film's atoms beyond the defect's first neighbours at charge −1, in a trap that the film has anyway or that the defect made.", "At 3 of the 6 sites the spin changes on the atoms beside the Sr, and hardly on the Sr itself."]}, {"charges": "0/−2", "above_valence_edge_in_hse06_ev": {"mean": 1.69, "standard_deviation": 0.13, "sites": 6}, "below_conduction_edge_in_hse06_ev": {"mean": 3.51, "standard_deviation": 0.08, "sites": 6}, "above_valence_edge_by_site_in_hse06_ev": [1.9, 1.72, 1.66, 1.49, 1.69, 1.7], "above_valence_edge_where_all_carriers_are_on_or_beside_the_defect_in_hse06_ev": {"mean": 1.7, "standard_deviation": 0.14, "sites": 5}, "above_valence_edge_in_r2scan_ev": {"mean": 0.85, "standard_deviation": 0.16, "sites": 6}, "notes_on_hse06": ["At 1 of the 6 sites a carrier lies mainly on the film's atoms beyond the defect's first neighbours at charge 0, in a trap that the film has anyway or that the defect made."]}], "vertical_levels": [{"from_charge": "−1", "to_charge": "−2", "above_valence_edge_in_hse06_ev": {"mean": 3.26, "standard_deviation": 0.22, "sites": 3}, "below_conduction_edge_in_hse06_ev": {"mean": 2.02, "standard_deviation": 0.25, "sites": 3}, "above_valence_edge_by_site_in_hse06_ev": [null, 3.13, null, null, 3.52, 3.14], "notes_on_hse06": ["At 3 of the 6 sites there is no value, as a carrier lay away from the defect, the orbital nearest the gap wasn't the defect's, the changed state wasn't found on it, or a calculation failed. The mean leaves such sites out."]}], "states_in_hse06": [{"charge": "0", "sites_by_where_its_carriers_lie": {"on or beside the defect": 5, "some trapped elsewhere in the film": 1}, "sites_where_it_is_the_lowest_of_the_charges_tried_somewhere_in_the_gap": 6, "sites_by_unpaired_electrons": {"0": 6}, "sites_with_a_new_bond_between_anions": {"O–O": 6}, "the_guests_spin_and_bonds_are_of": "the 5 of these sites with no carrier elsewhere", "bonds_of_the_added_Sr": {"O": {"mean_number": 7.8, "mean_length_angstrom": 2.55}}, "formation_energy_in_r2scan_ev": {"mean": 5.66, "standard_deviation": 0.48, "sites": 6}}, {"charge": "−1", "sites_by_where_its_carriers_lie": {"some trapped elsewhere in the film": 3, "on or beside the defect": 3}, "sites_where_it_is_the_lowest_of_the_charges_tried_somewhere_in_the_gap": 0, "sites_by_unpaired_electrons": {"1": 6}, "sites_by_element_with_most_spin": {"O": 6}, "the_guests_spin_and_bonds_are_of": "the 3 of these sites with no carrier elsewhere", "spin_on_the_added_Sr_where_the_state_has_unpaired_electrons": {"mean": 0.0, "standard_deviation": 0.0, "sites": 3}, "bonds_of_the_added_Sr": {"O": {"mean_number": 7.7, "mean_length_angstrom": 2.58}}, "formation_energy_in_r2scan_ev": {"mean": 6.84, "standard_deviation": 0.4, "sites": 6}}, {"charge": "−2", "sites_where_it_is_the_lowest_of_the_charges_tried_somewhere_in_the_gap": 6, "sites_by_unpaired_electrons": {"0": 6}, "bonds_of_the_added_Sr": {"O": {"mean_number": 7.7, "mean_length_angstrom": 2.52}}, "formation_energy_in_r2scan_ev": {"mean": 7.37, "standard_deviation": 0.62, "sites": 6}}], "film": {"cells": 6, "atoms_in_a_cell": {"O": 72, "Zr": 36}, "atoms_of_all_its_cells_by_number_of_bonds_in_r2scan": {"O": {"2": 12, "3": 262, "4": 156, "5": 2}, "Zr": {"5": 6, "6": 79, "7": 109, "8": 21, "9": 1}}, "density_in_r2scan_rvv10_g_per_cm3": 5.51, "static_dielectric_constant_in_r2scan": 21.55, "electronic_dielectric_constant_in_r2scan": 4.72, "gap_in_hse06_ev": 5.21, "gap_in_r2scan_ev": 4.05, "cells_found_to_trap_one_hole_stably_with_nothing_added_in_hse06": "6 of 6", "level_of_that_hole_above_valence_edge_in_hse06_ev": {"mean": 0.97, "standard_deviation": 0.06, "sites": 6}, "cells_found_to_trap_one_electron_stably_with_nothing_added_in_hse06": "6 of 6", "level_of_that_electron_above_valence_edge_in_hse06_ev": {"mean": 4.61, "standard_deviation": 0.12, "sites": 6}}, "run_times": ["a batch of r²SCAN relaxations in our DFT code, 87 runs (108 atoms): 10 to 545 s each on 16 vCPUs (AMD EPYC, Intel Xeon).", "a batch of HSE06 relaxations in our DFT code, 42 runs (108 atoms): 42 to 1,227 s each on 16 vCPUs (AMD EPYC).", "a batch of HSE06 single points in our DFT code, 3 runs (108 atoms): 36 to 44 s each on 16 vCPUs (AMD EPYC)."]}